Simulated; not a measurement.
{"formula": "Ni4Zn5Ga", "space_group": "C2/m", "property": "orbital make-up of the electronic states", "method": {"name": "r²SCAN, with Löwdin's projections of the states", "program": "our DFT code", "known_error": "In our tests on 61 crystals, our DFT code and VASP agreed within 0.05 eV on a centre and 1 point on a share nine times in ten, but another choice of orbitals often changes a share by 10 to 60% of itself, and typically moves a centre by 0.1 eV, or by 0.3 for an early metal's d and 0.7 for a metal's p."}, "notes": ["Our DFT code projects the states on free atoms' orbitals, made orthogonal by Löwdin's method, and our own script averages over energy, so counts and shares are approximate.", "A shell's centre is the mean energy of the middle 80% of its filled states, over all its element's atoms, and its marks are the means around their 10% and 90% points. Its count includes its share of the bonds, so a formally empty shell has one too.", "In our tests against measurement (in arXiv:1505.05245 and arXiv:2007.11150), r²SCAN put the d states of Zn and Cd 1.6 to 3.2 eV too high.", "Energies are from the Fermi level, and states are counted down to −12 eV, or −17 for Zn 3d, Ga 4s and Ga 4p. A shell may have gaps between its marks, so its centre is a mean and needn't be a level. Weight in a distant band can pull a mark far out, and the centre too.", "Densities of states are of both spins, and are converged to about 5%, except beside narrow peaks and in dips. Those at the Fermi level are averaged over about 0.1 eV, so beside a steep edge they take in its tail.", "The rest of the states lies in shells that aren't named, such as most elements' outer s, or in no orbital, as between the atoms. Most metals' empty p shells aren't projected on, so their neighbours' counts and shares take in part of that weight."], "structure": {"cell": {"a": 12.948, "b": 3.87, "c": 5.792, "beta": 116.14}, "sites": [["Ni", "4i", 0.1724, 0, 0.9169], ["Ni", "4i", 0.4854, 0, 0.2463], ["Zn", "2a", 0, 0, 0], ["Zn", "4i", 0.3234, 0, 0.3604], ["Zn", "4i", 0.3339, 0, 0.8082], ["Ga", "2c", 0, 0, 0.5]], "relaxed_in": "r²SCAN", "starting_structure": "a calculated one from the Alexandria database"}, "values": {"filled_shells": {"Ni 3d": {"electrons_per_atom": 9.0, "centre_eV": -1.89, "lower_mark_eV": -3.5, "upper_mark_eV": -0.9}, "Zn 3d": {"electrons_per_atom": 10.0, "centre_eV": -7.38, "lower_mark_eV": -7.8, "upper_mark_eV": -6.8}, "Ga 4s": {"electrons_per_atom": 1.4, "centre_eV": -7.23, "lower_mark_eV": -9.8, "upper_mark_eV": -3.2}, "Ga 4p": {"electrons_per_atom": 2.9, "centre_eV": -3.99, "lower_mark_eV": -7.8, "upper_mark_eV": -0.8}}, "states_at_the_fermi_level_per_eV_per_atom": 0.41, "mean_states_per_eV_per_atom_in_ranges_from_the_fermi_level": {"−1.5 to 0 eV": 1.03, "−0.3 to 0 eV": 0.43, "0 to 0.3 eV": 0.37, "0 to 1.5 eV": 0.33}, "shares_at_the_fermi_level_percent": {"Ni 3d": 50, "Ga 4p": 8, "Ga 4s": 1, "Zn 3d": 1, "the rest": 39}, "states_at_the_fermi_level_per_eV_per_atom_of_its_element": {"Ni 3d": 0.51, "Zn 3d": 0.009, "Ga 4s": 0.058, "Ga 4p": 0.34}}, "ground_state": {"method": "r²SCAN", "program": "our DFT code", "energy_above_hull_meV_per_atom": 59, "magnetic_order": "none"}, "notes_on_the_results": {"notes": ["Within 1.5 eV of the Fermi level the density of states, per eV and atom and averaged over about 0.1 eV, is highest (2.36) at −1.30 eV. It stays above half of that from −2.63 to −0.98 eV, which reaches beyond those 1.5 eV. Within 1.5 eV of the Fermi level it is lowest (0.29) at the upper end of that range."]}, "run_times": {"this_property": ["Our DFT code, r²SCAN single point with density of states (10 atoms, 700 k-points, 4,212-point k-mesh for the density of states): 94 s on 16 vCPUs (Intel Xeon)."]}}